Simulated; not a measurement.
{"formula": "BaHf(PO4)2", "space_group": "P-3m1", "property": "dielectric response", "method": {"name": "r²SCAN perturbation theory, at 0 K", "program": "dft", "known_error": "In our tests against measurements, in r²SCAN, electronic permittivities under 5, in transition metals' compounds, were typically 10% off (4 crystals)."}, "notes": ["The indices and the reflectance, at normal incidence, hold well below the gap and above the vibrations, and the polarisability is by Clausius and Mossotti's relation. A single permittivity is a mean over directions, and the single index and the reflectance follow from the mean electronic permittivity. The principal indices are listed lowest first, and the birefringence is their spread.", "Tensors have x along a and y in the plane of a and b, and a Born tensor is that of the atom at its site's listed position, with a row for each direction of the field. An element's sites are numbered in the structure's order.", "The listed frequencies are harmonic, at Γ and transverse, with each degenerate set given once, and a negative one is imaginary. Stability away from Γ wasn't calculated.", "The values leave out spin–orbit coupling.", "The remaining notes are on the crystal's structure and ground state.", "The gap in r²SCAN is typically 20 to 30% too narrow, by our tests."], "caution": "Some of these results are doubtful; see the notes after them.", "values": {"static_permittivity": null, "electronic_permittivity": 2.85, "ionic_permittivity": null, "refractive_index": 1.69, "principal_refractive_indices": [1.689, 1.689, 1.69], "birefringence": 0.001, "reflectance_below_the_gap": 0.066, "electronic_polarisability_Å3_per_formula_unit": 16.4, "static_permittivity_tensor": null, "electronic_permittivity_tensor": [[2.85, 0, 0], [0, 2.85, 0], [0, 0, 2.85]], "born_charges_e": [{"site": "Ba", "mean": 2.69, "tensor": [[2.56, 0, 0], [0, 2.56, 0], [0, 0, 2.96]]}, {"site": "Hf", "mean": 5.46, "tensor": [[5.4, 0, 0], [0, 5.4, 0], [0, 0, 5.57]]}, {"site": "P", "mean": 4.01, "tensor": [[4.24, 0, 0], [0, 4.24, 0], [0, 0, 3.54]]}, {"site": "O1", "mean": -1.68, "tensor": [[-1.48, 0, 0], [0, -1.48, 0], [0, 0, -2.08]]}, {"site": "O2", "mean": -2.13, "tensor": [[-2.84, 1.03, 1.07], [1.03, -1.65, -0.62], [0.74, -0.42, -1.91]]}], "infrared_active_frequencies_cm-1": [53, 124, 145, 219, 279, 377, 520, 596, 979, 1044, 1124], "permittivity_that_each_adds": null, "other_optical_frequencies_cm-1": [-62, 71, 104, 232, 269, 415, 561, 597, 1000, 1069, 1211], "highest_polar_longitudinal_frequency_cm-1": 1212}, "structure": {"cell": {"a": 5.263, "c": 7.517}, "sites": [["Ba", "1a", 0, 0, 0], ["Hf", "1b", 0, 0, 0.5], ["P", "2d", "1/3", "2/3", 0.256], ["O", "2d", "1/3", "2/3", 0.0559], ["O", "6i", 0.1752, 0.8248, 0.3292]], "relaxed_in": "r²SCAN", "starting_structure": "a calculated one from the Materials Cloud three-dimensional crystals database, as copied in the data set Massive Atomic Diversity"}, "ground_state": {"method": "r²SCAN", "program": "dft", "energy_above_hull_meV_per_atom": 8, "magnetic_order": "none"}, "notes_on_the_results": {"notes": ["The static permittivity is too unsure to count as a result. A vibration at Γ is imaginary, at 62i cm⁻¹, so in r²SCAN the crystal would distort, unless zero-point motion or heat holds it. The ions' response holds only at a minimum. Moving the atoms along the vibration at 62i cm⁻¹ would lower the space group to P-3. As calculated, the static permittivity would be 13.9 in the plane of a and b and 8.89 along c, with a mean of 12.2.", "The lowest optical vibration's kinetic energy is 100% O, and the highest one's 60% O and 40% P.", "By site, the lowest vibration's kinetic energy is 100% O2.", "The structure's symmetry forbids piezoelectricity.", "The remaining notes are on the crystal's structure and ground state.", "The crystal lies 8 meV per atom above another structure of this formula, one from the Materials Project in space group C2/m."]}, "run_times": {"this_property": ["r²SCAN DFPT Γ-point phonons, permittivity and Born charges with their ground state (12 atoms, 75 k-points, further k-points of its own for the field's response): 17 s on 16 vCPUs (AMD EPYC)."]}}